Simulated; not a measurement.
{"formula": "Ba3(BO3)P", "space_group": "P6_3/mmc", "property": "spin–orbit splittings at the band edges", "method": {"name": "r²SCAN with spin–orbit coupling", "program": "dft", "known_error": "In our tests on 11 semiconductors with no atom heavier than tellurium, r²SCAN's split-off energies were typically 5% under the measured ones (in Carrier and Wei, arXiv:cond-mat/0403409), while its gaps are usually too narrow, and its spin splittings have had only one test against measurement (Sakano et al., arXiv:1205.3005)."}, "notes": ["The bands, and so the gap, were made self-consistent with spin–orbit coupling, with no atom moved.", "The crystal has an inversion, which with time reversal keeps every level twofold, so no band's spins are split.", "The remaining notes are on the crystal's structure and ground state.", "The gap in r²SCAN is typically 20 to 30% too narrow, by our tests."], "structure": {"cell": {"a": 5.515, "c": 13.621}, "sites": [["Ba", "2b", 0, 0, 0.25], ["Ba", "4f", "1/3", "2/3", 0.599], ["B", "2c", "1/3", "2/3", 0.25], ["P", "2a", 0, 0, 0], ["O", "6h", 0.4786, 0.9572, 0.25]], "relaxed_in": "r²SCAN", "starting_structure": "a measured one from the Crystallography Open Database"}, "values": {"r²SCAN_gap_without_the_coupling_eV": 1.76, "r²SCAN_gap_with_the_coupling_eV": 1.76, "valence_top_at": "K", "conduction_bottom_at": "Γ", "valence_spin_splitting_meV": 0, "valence_spin_splitting_coefficient_α_eV_Å": 0, "conduction_spin_splitting_meV": 0, "conduction_spin_splitting_coefficient_α_eV_Å": 0}, "ground_state": {"method": "r²SCAN", "program": "dft", "energy_above_hull_meV_per_atom": 0, "magnetic_order": "none"}, "notes_on_the_results": {"notes": ["Without the coupling, neither edge is a threefold level that lies clear of the other bands, so no split-off energy is given."]}, "run_times": {"this_property": ["r²SCAN+SOC single point with band energies (16 atoms, 32 k-points, with a search for the band edges): 2.3 min on 16 vCPUs (AMD EPYC)."]}}